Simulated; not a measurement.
{"formula": "ScInO3", "space_group": "R-3", "property": "doping limits", "method": {"name": "r²SCAN supercells of the charged native defects, at one k-point, corrected for their size, and set against HSE06's band edges", "program": "VASP 6.6.1, with our DFT code for the band edges and the permittivity, and pydefect 0.10.1 for the correction", "known_error": "Where two crystals' limits differed by 0.75 eV or more, the one with the lower value had reached the higher measured carrier density in 26 of 26 p-type pairs, mostly against three oxides, and 36 of 47 n-type ones, and in wide gaps the limits can be too hopeful by 0.7 eV or more."}, "notes": ["The limits are from vacancies of Sc, In and O; interstitial Sc, In and O; the antisites O on Sc, O on In, Sc on O, In on O and In on Sc. Net charges are in brackets, with any spin. With its electrons paired, each is taken at its usual charges, or, if it has none, at growing charges of both signs, up to one that is too great for it, and beyond 4 only as far as its ions' full charges lead. Unpaired electrons are tried where one of those states has a level for them. A listed state needn't be the defect's stable one anywhere in the gap, and at a high charge may include carriers that the host traps beside it. The supercell has 60 atoms, and its images lie 9.6 Å apart. There, at one mean-value k-point, away from Γ, VASP relaxed 82 defect structures with PBEsol, and then, with r²SCAN, each defect's best at each charge that it held. A relaxation stops, often at its first step in the second functional, once it is predicted to gain under 4 meV more in the first or 8 meV in the second, and that gain is counted. One that runs out of steps may have up to 50 meV left. The size correction (after Kumagai and Oba) uses a static permittivity of 14.4 to 16.0 by axis.", "A limit is the Fermi level at which the first of these native defects costs nothing, and says nothing of whether a dopant dissolves or is shallow.", "The remaining notes are on the crystal's structure and ground state.", "The gap in r²SCAN is typically 20 to 30% too narrow, by our tests."], "caution": "Some of these results are doubtful; see the notes after them.", "values": {"host_band_gap_eV": 4.88, "p_type_limit_above_valence_band_eV": 0.93, "n_type_limit_below_conduction_band_eV": 0.35, "growth_for_these_limits": "the best for each doping"}, "structure": {"cell": {"a": 5.418, "c": 14.408}, "sites": [["Sc", "6c", 0, 0, 0.1455], ["In", "6c", 0, 0, 0.3579], ["O", "18f", 0.0082, 0.3029, 0.7519]], "relaxed_in": "r²SCAN", "starting_structure": "a calculated one from the Open Quantum Materials Database"}, "ground_state": {"method": "r²SCAN", "program": "our DFT code", "energy_above_hull_meV_per_atom": 37, "magnetic_order": "none"}, "notes_on_the_results": {"notes": ["Aligned by the mean electrostatic potential, HSE06's valence-band top lies 0.70 eV below r²SCAN's, and its conduction-band bottom 0.27 eV above r²SCAN's, whose gap is 3.91 eV with the supercell's settings. The chemical potentials are bounded by the crystal's competing phases, calculated in our DFT code with r²SCAN at 0 K, and by O₂ at 1000 K and 1 bar, with free energies from CODATA and the NIST-JANAF tables. Any lower form of its own formula is ignored. These energies put the crystal 37 meV per atom above its competing phases of other formulas, so it is taken as level with them, which narrows the chemical potentials' range or fixes them.", "p-type limit: 0.93 eV, counted from the valence-band top into the gap. With the Fermi level there, interstitial In (3+) costs nothing. This is with chemical potentials, counted from the elements at 0 K, of −7.99 eV for Sc, −2.98 eV for In and −1.10 eV for O, in equilibrium with O₂ gas at 1000 K and 1 bar, solid In₂O₃ from the Materials Project and solid Sc₂O₃ from the Materials Project.", "In that growth, with the Fermi level at the valence-band top, the formation energies, in the order in which the donors would pin it, are −2.80 eV for interstitial In (3+), −2.78 eV for interstitial Sc (3+), −1.67 eV for the O vacancy (2+), −2.59 eV for Sc on O (5+), −2.42 eV for In on O (5+), −1.00 eV for In on O (4+, spin 1/2), −0.89 eV for Sc on O (4+, spin 1/2), 0.61 eV for In on O (3+), 1.45 eV for Sc on O (3+), 1.08 eV for interstitial Sc (2+, spin 1/2), 2.01 eV for interstitial In (2+, spin 1/2), 1.06 eV for the O vacancy (+, spin 1/2), 4.50 eV for In on O (2+, spin 1/2), 4.94 eV for O on In (2+, spin 1/2), 5.17 eV for Sc on O (2+, spin 1/2), 5.24 eV for O on Sc (2+, spin 3/2), 5.33 eV for interstitial In (+), 5.60 eV for O on In (+, spin 1), 5.93 eV for O on Sc (+, spin 1), 8.22 eV for In on O (+) and 9.54 eV for Sc on O (+, spin 1). Interstitial In (3+) has 6 O at 2.15 Å.", "n-type limit: 0.35 eV, counted from the conduction-band bottom into the gap. With the Fermi level there, the In vacancy (3−) costs nothing. This is with chemical potentials, counted from the elements at 0 K, of −5.02 eV for Sc, 0.00 eV for In and −3.08 eV for O, in equilibrium with elemental In, solid In₂O₃ from the Materials Project and solid Sc₂O₃ from the Materials Project.", "In that growth, with the Fermi level at the conduction-band bottom, the formation energies, in the order in which the acceptors would pin it, are −1.05 eV for the In vacancy (3−), −0.56 eV for the Sc vacancy (3−), 0.93 eV for O on In (5−), 1.28 eV for O on Sc (5−), 0.99 eV for interstitial O (2−), 2.26 eV for O on In (4−, spin 1/2), 2.64 eV for O on Sc (4−, spin 1/2), 3.22 eV for O on In (3−), 4.38 eV for O on Sc (3−), 3.03 eV for the In vacancy (2−, spin 1/2), 3.27 eV for the Sc vacancy (2−, spin 1/2), 5.61 eV for O on In (2−, spin 1/2), 2.98 eV for interstitial O (−, spin 1/2), 6.06 eV for O on Sc (2−, spin 1/2), 7.21 eV for In on O (−), 8.72 eV for O on In (−), 8.95 eV for Sc on O (−) and 8.99 eV for O on Sc (−). Around the In vacancy (3−), its 6 nearest O (at first 2.13 to 2.26 Å away) move about 0.2 Å outwards.", "HSE06 often falls short in a gap this wide. DD-RSH-CAM, a hybrid whose exact exchange follows the crystal's screening in r²SCAN, puts the band edges 5.9 eV apart, by our DFT code and without spin–orbit coupling. In oxides that is often 0.5 eV or more too wide. With its edges in place of HSE06's, the same defects would give a p-type limit of 1.72 eV and an n-type limit of 0.61 eV. In our tests on four oxides and nitrides, published n-type limits lay within about 0.2 eV of DD-RSH-CAM's, and three p-type ones between the two hybrids'.", "O on Sc (3+) and O on In (3+) are left out, since each doesn't hold that charge here, and takes electrons from the valence band or from distant atoms. Sc on O (3−), Sc on O (2−), In on O (3−), In on O (2−), In on Sc (2−) and In on Sc (−) are left out, since each doesn't hold that charge here, and gives electrons to the conduction band or to distant atoms. Whether a defect holds a charge was tested only in PBEsol or r²SCAN, so a state that is left out might be held with the Fermi level between r²SCAN's band edge and HSE06's. A hole or an electron in a wide orbital that is made of a band's own states is taken to move with that band's edge from r²SCAN to HSE06. The formation energies above include that change, which is 0.70 eV for the Sc vacancy (2−, spin 1/2) and 0.70 eV for the In vacancy (2−, spin 1/2)."]}, "run_times": {"this_property": ["Our DFT code, r²SCAN single point (10 atoms, 98 k-points): 6 s on 4 vCPUs (Intel Xeon 6975P-C).", "Our DFT code, HSE06 single point with band energies (10 atoms, 50 k-points, bands at 2 k-points): 25 s on 16 vCPUs (AMD EPYC).", "Our DFT code, r²SCAN single point with band energies (10 atoms, 196 k-points, bands at 4 k-points): 4 s on 4 vCPUs (AMD EPYC 9R45).", "Our DFT code, r²SCAN DFPT Γ-point phonons, permittivity and Born charges with their ground state (10 atoms, 98 k-points, further k-points of its own for the field's response): 34 s on 4 vCPUs (Intel Xeon Platinum 8488C).", "pydefect, finite-size charge corrections, 126 runs: 2 to 4 s each on 4 vCPUs (AMD EPYC), summing to 6.2 min.", "Our DFT code, r²SCAN DFPT permittivity and Born charges with their ground state (10 atoms, 98 k-points, further k-points of its own for the field's response): 8 s on 16 vCPUs (AMD EPYC).", "Our DFT code, RPA@r²SCAN dielectric matrix at one q-point with its ground state (10 atoms, 4 k-points, 1,096 empty bands, 150 eV screening cutoff): 15 s on 16 vCPUs (AMD EPYC).", "Our DFT code, DD-RSH-CAM single point (10 atoms, 50 k-points): 16 s on 16 vCPUs (Intel Xeon).", "Our DFT code, DD-RSH-CAM's screened stand-in single point with band energies (10 atoms, 50 k-points, bands at 2 k-points): 34 s on 16 vCPUs (AMD EPYC).", "Its runs, timed or not, include those on the perfect crystal, and any on an element, but not those behind its hull of competing phases."]}}